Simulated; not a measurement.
{"formula": "GdMnO3", "space_group": "Pnma", "property": "sound speeds, the Debye temperature, and rough estimates of the thermal conductivity", "method": {"name": "Christoffel's equation for sound, starting from the crystal as relaxed in PBE+D3", "program": "dft", "run_in": "PBE+D3", "by_quantity": ["Debye temperature, longitudinal speed of sound, transverse speed of sound: PBE+D3, from the elastic constants"], "in_general": "The elastic constants, from strained cells in the ground state's own method, give the speeds and the Debye temperature. Cahill's model gives the conductivity of a glass, and Slack's formula a rough one for the crystal, with no scattering calculated and the anharmonicity guessed from Poisson's ratio. In our test on 51 measured crystals, with r²SCAN's elastic constants, Slack's was typically off by a factor of 2.6, either way. The ground state's own program gives the stresses. Our own scripts fit the elastic constants to them, and apply the published formulas.", "caveats": ["The ground state's runs didn't search the filling of the open d or f shell, so a state of lower energy, perhaps with a gap, may have been missed."]}, "structure": {"cell": {"a": 5.659, "b": 7.591, "c": 5.311}, "sites": [["Gd", "4c", 0.0705, 0.25, 0.4827], ["Mn", "4a", 0, 0, 0], ["O", "4c", 0.4709, 0.25, 0.6002], ["O", "8d", 0.193, 0.5512, 0.7006]], "relaxed_in": "PBE+D3", "starting_structure": "a measured one from the Crystallography Open Database"}, "values": {"longitudinal_sound_speed_of_a_polycrystal_in_km/s": 5.71, "shear_sound_speed_of_a_polycrystal_in_km/s": 2.84, "Debye_mean_of_the_sound_speeds_in_km/s": 3.16, "highest_sound_speed_in_any_direction_in_km/s": 6.15, "lowest_sound_speed_in_any_direction_in_km/s": 2.17, "acoustic_impedance_of_a_polycrystal_in_MRayl": 43.2, "Debye_temperature_from_the_elastic_constants_in_K": 418, "least_lattice_thermal_conductivity_at_300_K_by_Cahill's_model_in_W/(m_K)": 1.08, "lattice_thermal_conductivity_at_300_K_by_Slack's_formula_in_W/(m_K)": null}, "notes_on_the_results": {"notes": ["Sound, from the elastic constants by the DFT code's PBE+D3: in a polycrystal 5.71 km/s lengthwise and 2.84 in shear, from a bulk modulus of 165 GPa, a shear modulus of 61.0 GPa and a density of 7.58 g/cm³. Its acoustic impedance is 43.2 MRayl.", "The three waves' speeds in km/s are 4.89, 3.42 and 2.87 along a; 5.97, 3.42 and 2.97 along b; 5.90, 2.97 and 2.87 along c. Over all directions they range from 2.17 to 6.15.", "Debye temperature: 418 K, from a mean speed of 3.16 km/s, which is over the single crystal's directions and weights the slowest waves most.", "Cahill's model gives 1.08 W/(m K) at 300 K for the conductivity that its lattice would have as a glass, which is roughly the least that it could have.", "In PBE+D3 it is a metal, whose electrons carry and scatter heat, so Slack's estimate is left out."]}, "run_times": {"this_calculation": ["PBE+D3 relaxation in a fixed cell for the elastic constants, 7 runs (20 atoms, 1,188 k-points, spin-polarised): from 6.8 min (5 steps) to 19 min (6 steps) on 16 vCPUs (Intel Xeon), summing to 1.7 h."]}}